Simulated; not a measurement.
{"formula": "Y4Ag", "space_group": "I4/mmm", "property": "relaxed structure and formation energy", "method": {"name": "r²SCAN", "program": "dft", "known_error": "On alloys and other crystals with few anions or none in our tests, it missed measured formation enthalpies by 0.05 eV per atom and volumes by 1.5% on average. Its competing phases and elements may have used any of our builds. Put on one zero, their energies agreed within 0.13 meV per atom in nine of ten, but about one magnetic run in fifty ended in another state."}, "notes": ["A learned potential took the relaxation's first steps, and DFT finished it. No distortion of lower symmetry was looked for, except any that an order of spins or orbitals brings, so the crystal may be unstable against one.", "The hull is built from a list of measured and predicted phases of these elements, in the same method. Most of those were relaxed by a learned potential and then loosely by DFT, which in a few left the potential's cell as it was.", "In our tests the cohesive energies of 22 transition metals missed by 0.4 eV per atom on average, and a compound carries its elements' errors in proportion.", "The states at the Fermi level are averaged over about 0.1 eV.", "A label such as Y1 counts that element's sites, in the structure's order.", "The formation energy is relative to hcp Y (ferromagnetic in r²SCAN, unlike the real metal; the moments lower that metal by about 40 meV per Y atom) and fcc Ag."], "caution": "Some of these results are doubtful; see the notes after them.", "structure": {"cell": {"a": 3.618, "c": 22.68}, "sites": [["Y", "4e", 0, 0, 0.194], ["Y", "4e", 0, 0, 0.4195], ["Ag", "2a", 0, 0, 0]], "relaxed_in": "r²SCAN", "before_relaxation": {"source": "a calculated one from the Alexandria database", "space_group": "I4/mmm", "cell": {"a": 3.569, "c": 23.026}, "sites": [["Y", "4e", 0, 0, 0.1953], ["Y", "4e", 0, 0, 0.4174], ["Ag", "2a", 0, 0, 0]]}}, "values": {"formation_energy_eV_per_atom": -0.091, "energy_above_hull_meV_per_atom": 42, "cohesive_energy_eV_per_atom": 3.96, "band_gap_eV": 0.0, "states_at_fermi_level_per_eV_per_atom": 1.04, "unenhanced_sommerfeld_coefficient_mJ_per_K2_per_mol_of_atoms": 2.45, "density_g_per_cm3": 5.18, "volume_Å3_per_atom": 29.69, "magnetic_order": "antiferromagnetic", "kind_of_order_is_decided_in_this_method": true, "net_moment_μB_per_formula_unit": 0.0, "dimensions_of_bonding": 3, "is_polar": false, "nearest_neighbours_Å": {"Y–Ag": 3.14, "Y–Y": 3.61}, "neighbours": {"Y1": "12 Y (4 at 3.61, 4 at 3.62 and 4 at 3.63 Å) [cuboctahedron]", "Y2": "4 Ag at 3.14 Å and 9 Y (4 at 3.62, 4 at 3.63 and 1 at 3.65 Å)", "Ag": "8 Y at 3.14 Å and 4 Ag at 3.62 Å"}, "lowest_mixture_of_other_formulas": [{"formula": "Y2Ag", "space_group": "Pnma", "share_of_atoms": 0.6, "formation_energy_eV_per_atom": -0.221, "structure_is_by_analogy": true}, {"formula": "Y", "share_of_atoms": 0.4}], "energy_above_that_mixture_meV_per_atom": 42}, "notes_on_the_results": {"notes": ["Another structure of this formula, one from Alexandria in space group I4/m, lies 5 meV per atom above the crystal, which counts as a tie, and has nearly the same volume.", "DFT often gives a metal weak moments that the real one lacks, so this one's may not be real."]}, "run_times": {"relaxation_and_ground_state": ["The learned potential PET-MAD, first guess at the structure, which DFT may not use (5 atoms): 19 s on 4 vCPUs (AMD EPYC).", "r²SCAN single point, 14 runs: from 6 s (5 atoms, 256 k-points, light settings) to 53 s (10 atoms, 100 k-points, spin-polarised, light settings) on 4 vCPUs (AMD EPYC), summing to 5.3 min.", "r²SCAN single point, 8 runs (10 atoms, spin-polarised): from 13 s (100 k-points, light settings) to 1.7 min (400 k-points) on 16 vCPUs, summing to 4.2 min.", "r²SCAN relaxation (5 atoms, 256 k-points, spin-polarised, 7 steps): 41 s on 4 vCPUs (AMD EPYC).", "r²SCAN relaxation, 2 runs (10 atoms, 144 k-points, spin-polarised, 5 steps): 33 to 46 s each on 16 vCPUs (AMD EPYC).", "r²SCAN single point, 2 runs (10 atoms, 128 k-points, spin-polarised, light settings): 44 to 51 s each on 4 vCPUs (AMD EPYC).", "r²SCAN single point with band energies (10 atoms, 400 k-points, bands at 240 k-points, spin-polarised): 79 s on 16 vCPUs (AMD EPYC).", "Together these used 2.3 vCPU-hours."]}}